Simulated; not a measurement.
{"formula": "Ba2VO(PO4)2", "space_group": "C2/c", "property": "surface energy and band edges", "of": {"face": "(1 1 0)", "termination": "O, with O at 0.28 Å and BaO at 0.39 Å beneath it as cut"}, "method": {"name": "r²SCAN+U (U = 1 eV on V) on a slab, with HSE06 for the band edges that are marked so", "program": "dft", "known_error": "Magnets with a gap are untested, and on ten faces of other crystals ionisation energies were on average 0.8 eV too low in r²SCAN and 0.4 eV off in HSE06, and up to 1.7 and 1.1 too low. No slab in those tests had a U."}, "notes": ["The slab was started in the crystal's magnetic order, and no other was tried at the face.", "The band edges are the crystal's own, and leave out the face's states in the gap.", "The moments are sizes, for each element's outermost atoms, however deep those lie. Each is within a sphere whose radius is about 0.4 of its atom's shortest bond, so a change in that bond at the face changes the value by that alone.", "The cut breaks 19.4 Ba–O (2.73 to 3.22 Å) bonds per nm², for the two new faces together.", "In the slab's middle, the orbitals that have a U started from the crystal's own filling. Near its faces they went on from a thinner slab's, which had started from that too. The free atoms were slightly shaken. The outer ions' other fillings weren't searched, and one may lie lower.", "The slab is bare and stoichiometric. A learned potential (PET-OMat) chose its cut and starting positions, from which r²SCAN+U relaxed it, with its middle held. A reconstruction may have been missed.", "The remaining notes are on the crystal's structure and ground state.", "A measured crystal that otherwise matches it is reported with a distortion to a lower symmetry, which the calculated one lacks.", "r²SCAN+U can choose the wrong magnetic order, or give one to a crystal that really has none.", "A U can give moments to a compound with one d electron that really has none, as it does the metal SrVO₃, and VO₂, whose ions really pair."], "caution": "Some of these results are doubtful; see the notes after them.", "structure": {"cell": {"a": 17.633, "b": 5.483, "c": 9.453, "beta": 110.28}, "sites": [["Ba", "8f", 0.1628, 0.0183, 0.3271], ["V", "4e", 0, 0.5655, 0.25], ["P", "8f", 0.1306, 0.4688, 0.5743], ["O", "4e", 0, 0.8626, 0.25], ["O", "8f", 0.0556, 0.401, 0.4351], ["O", "8f", 0.1037, 0.4868, 0.7149], ["O", "8f", 0.1694, 0.29, 0.0582], ["O", "8f", 0.1909, 0.2572, 0.6016]], "relaxed_in": "r²SCAN+U (U = 1 eV on V)", "starting_structure": "a calculated one from the Materials Project", "slab": {"atoms": 84, "thickness_A": 15.6, "surface_cell": {"a": 9.23, "b": 9.45, "gamma": 109.3}}}, "values": {"surface_energy_J_per_m2": 0.63, "ionisation_energy_eV": 5.1, "electron_affinity_eV": 2.8, "ionisation_energy_hse06_eV": 6.17, "electron_affinity_hse06_eV": 2.21, "gap_at_face_eV": 2.0, "filled_surface_states_above_valence_top_eV": 0.3, "tensile_surface_stress_averaged_over_directions_N_per_m": -0.2, "outer_atoms_move_out_from_slab_middle_A": {"O": -0.04}, "moment_within_spheres_of_topmost_atoms_μB": {"V": 0.71}, "their_moment_within_spheres_in_the_crystal_μB": {"V": 0.71}}, "ground_state": {"method": "r²SCAN+U", "program": "dft", "energy_above_hull_meV_per_atom": 0, "magnetic_order": "ferromagnetic", "kind_of_order_is_decided_in_this_method": false}, "notes_on_the_results": {"notes": ["In HSE06 the crystal and the slab may have their open shells in different states, so its band edges are less sure.", "The remaining notes are on the crystal's structure and ground state.", "The magnetic order is undecided, since the lowest states are too close to rank with confidence."]}, "run_times": {"this_property": ["The learned potential PET-OMat, first guess at the structure, which DFT may not use (28 atoms): 11 s on 4 vCPUs (AMD EPYC).", "The learned potential PET-OMat, screening and relaxations of candidate slabs, 4 runs: from 2.8 min (at most 96 atoms, 1 face) to 12 min (at most 96 atoms, 13 faces) on 16 vCPUs, summing to 24 min.", "r²SCAN+U relaxation in a fixed cell, 9 runs (spin-polarised): from 44 s (28 atoms, 32 k-points, 6 steps) to 4.8 min (84 atoms, 6 k-points, cell with vacuum, 7 steps) on 16 vCPUs (Intel Xeon), summing to 21 min.", "r²SCAN+U single point, 12 runs (spin-polarised): from 18 s (28 atoms, 36 k-points) to 3.0 min (84 atoms, 12 k-points, cell with vacuum) on 16 vCPUs (Intel Xeon), summing to 16 min.", "r²SCAN+U single point with band energies, 3 runs (84 atoms, spin-polarised, cell with vacuum): from 5.1 min (9 k-points, bands at 14 k-points) to 7.7 min (12 k-points, bands at 22 k-points) on 16 vCPUs (Intel Xeon), summing to 19 min.", "r²SCAN+U single point with band energies (28 atoms, 16 k-points, bands at 1 k-point, spin-polarised): 31 s on 4 vCPUs (Intel Xeon).", "HSE06 single point with band energies (28 atoms, 16 k-points, bands at 1 k-point, spin-polarised): 42 s on 16 vCPUs (AMD EPYC).", "HSE06 single point, 2 runs (56 atoms, spin-polarised, cell with vacuum): 41 min (6 k-points) and 71 min (4 k-points) on 16 vCPUs (Intel Xeon).", "HSE06 single point, unfinished (56 atoms, 6 k-points, spin-polarised, cell with vacuum): 5.0 h on 16 vCPUs (Intel Xeon).", "Together these used 131 vCPU-hours.", "These runs were for 3 cuts of its faces together."]}}